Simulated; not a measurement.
{"formula": "AgGe2As3", "space_group": "Cc", "property": "phonon spectrum", "method": {"name": "harmonic phonons by finite displacements in r²SCAN", "program": "The DFT code for the forces and phonopy 4.13 for the dynamical matrices, with our own scripts for the force constants, their interpolation and the sums", "known_error": "In our tests on crystals that r²SCAN makes metals without moments, the entropy at 298 K was typically 2% from the measured one and at worst 13% too low (13 crystals), the highest optical frequency at Γ, without any longitudinal shift, typically 4% and at worst 14% (14), and the zone's boundary wasn't tested. Those tests had phonopy's usual interpolation, and not this one, which hasn't been tested against measurement. It's least sure for the softest sound waves, which it can make too stiff or too soft, and so for the displacements, above all in layers, chains or molecules."}, "notes": ["The force constants are from frozen waves at 6 distinct wavevectors, on a superlattice that is at least 13 Å across.", "The electrons are smeared by 0.15 eV, which weakens any anomaly that comes from the Fermi surface.", "The sums over the modes are given whether or not the crystal survives to each temperature, and leave out anharmonicity, thermal expansion and the electrons' part.", "The k-points can move a metal's low modes far: in our tests a denser mesh raised one by half in one metal, and made a large imaginary one real in another.", "An instability that the Fermi surface causes between the calculated wavevectors could be missed, as could a weak one to a uniform strain.", "The Debye temperature is that of a Debye spectrum with the same mean frequency, and can lie far from the usual one, which rests on the sound waves.", "Wavevectors q are in the reciprocal axes of the conventional cell. After ≡ comes the shortest equivalent one."], "caution": "Some of these results are doubtful; see the notes after them.", "values": {"has_imaginary_modes": false, "highest_frequency_cm-1": 279, "optical_frequencies_at_gamma_cm-1": [37, 46, 50, 60, 72, 74, 87, 87, 99, 105, 148, 150, 157, 159, 171, 178, 183, 187, 195, 199, 202, 210, 224, 224, 232, 234, 239, 248, 252, 261, 262, 274, 275], "frequencies_at_zone_boundary_cm-1": {"q = (0, 0, 1/2)": [35, 35, 38, 38, 55, 55, 79, 79, 85, 85, 95, 95, 114, 114, 150, 150, 163, 163, 180, 180, 188, 188, 202, 202, 222, 222, 231, 231, 240, 240, 247, 247, 261, 261, 278, 278], "q = (1, 0, 0) ≡ (0, 1, 0)": [37, 38, 45, 46, 55, 56, 64, 68, 74, 81, 95, 99, 105, 109, 148, 149, 162, 173, 178, 187, 191, 198, 201, 206, 210, 224, 228, 234, 237, 242, 248, 254, 264, 264, 273, 278], "q = (1/2, 1/2, 0)": [39, 43, 50, 53, 59, 66, 69, 74, 80, 87, 93, 101, 108, 113, 142, 153, 155, 157, 183, 184, 188, 191, 198, 204, 218, 224, 229, 234, 236, 242, 244, 249, 264, 266, 273, 278], "q = (1/2, 1/2, 1/2)": [41, 43, 47, 53, 56, 60, 64, 72, 75, 79, 82, 85, 120, 122, 137, 140, 166, 167, 181, 190, 192, 195, 202, 208, 214, 228, 231, 234, 239, 240, 244, 256, 264, 269, 274, 276], "q = (1, 0, 1/2) ≡ (0, 1, 1/2)": [45, 45, 53, 53, 66, 66, 72, 72, 77, 77, 94, 94, 126, 126, 135, 135, 152, 152, 184, 184, 192, 192, 204, 204, 224, 224, 232, 232, 240, 240, 246, 246, 265, 265, 276, 276]}, "dispersion_cm-1": {"(ζ, 0, 0)": {"ζ = 0": [0, 0, 0, 37, 46, 50, 60, 72, 74, 87, 87, 99, 105, 148, 150, 157, 159, 171, 178, 183, 187, 195, 199, 202, 210, 224, 224, 232, 233, 239, 248, 252, 261, 262, 274, 275], "ζ = 1/2*": [37, 44, 47, 52, 57, 59, 70, 74, 80, 87, 95, 101, 107, 127, 133, 152, 156, 159, 181, 181, 190, 192, 199, 203, 219, 224, 229, 232, 238, 239, 245, 250, 265, 265, 274, 278], "ζ = 1": [37, 38, 45, 46, 55, 56, 64, 68, 74, 81, 95, 99, 105, 109, 148, 149, 162, 173, 178, 187, 191, 198, 201, 206, 210, 224, 228, 234, 237, 242, 248, 254, 264, 264, 273, 278]}, "(0, ζ, 0)": {"ζ = 0": [0, 0, 0, 37, 46, 50, 60, 72, 74, 87, 87, 99, 105, 148, 150, 157, 159, 171, 178, 183, 187, 195, 199, 202, 210, 224, 224, 232, 233, 239, 248, 252, 261, 262, 274, 275], "ζ = 1/2*": [23, 32, 42, 49, 54, 56, 66, 67, 72, 78, 84, 92, 102, 136, 150, 153, 164, 172, 178, 184, 192, 195, 200, 205, 210, 224, 226, 234, 236, 241, 246, 253, 262, 264, 274, 277], "ζ = 1": [37, 38, 45, 46, 55, 56, 64, 68, 74, 81, 95, 99, 105, 109, 148, 149, 162, 173, 178, 187, 191, 198, 201, 206, 210, 224, 228, 234, 237, 242, 248, 254, 264, 264, 273, 278]}, "(0, 0, ζ)": {"ζ = 0": [0, 0, 0, 37, 46, 50, 60, 72, 74, 87, 87, 99, 105, 148, 150, 157, 159, 171, 178, 183, 187, 195, 199, 202, 210, 224, 224, 232, 233, 239, 248, 252, 261, 262, 274, 275], "ζ = 1/4*": [22, 22, 39, 43, 50, 55, 66, 73, 79, 87, 89, 93, 101, 144, 150, 158, 160, 163, 179, 182, 186, 192, 201, 202, 216, 224, 230, 232, 235, 239, 248, 251, 261, 261, 276, 277], "ζ = 1/2": [35, 35, 38, 38, 55, 55, 79, 79, 85, 85, 95, 95, 114, 114, 150, 150, 163, 163, 180, 180, 188, 188, 202, 202, 222, 222, 231, 231, 240, 240, 247, 247, 261, 261, 278, 278]}}, "density_of_states": {"bin_width_cm-1": 20, "percent_of_modes": [0, 2, 12, 11, 8, 2, 3, 7, 5, 11, 6, 13, 7, 11]}, "mean_frequency_cm-1": 159, "mean_frequency_by_element_cm-1": {"Ag": 96, "Ge": 176, "As": 169}, "debye_temperature_of_the_mean_frequency_K": 306, "widest_gap_cm-1": 0, "zero_point_energy_meV_per_atom": 29.6, "vibrational_free_energy_meV_per_atom": {"50 K": 29, "100 K": 24, "200 K": 2, "298 K": -31, "600 K": -174, "1000 K": -423}, "vibrational_entropy_J_per_K_mol_atoms": {"50 K": 5.3, "100 K": 13.8, "200 K": 27.2, "298 K": 36.3, "600 K": 53.2, "1000 K": 65.8}, "isochoric_heat_capacity_J_per_K_mol_atoms": {"50 K": 8.4, "100 K": 16.2, "200 K": 22.0, "298 K": 23.5, "600 K": 24.6, "1000 K": 24.8}, "isochoric_specific_heat_at_298_K_J_per_g_K": 0.295, "mean_on_site_force_constant_N_per_m": {"Ag": 80, "Ge": 159, "As": 150}, "rms_displacement_along_one_axis_at_298_K_Å": {"Ag": 0.134, "Ge": 0.099, "As": 0.102}, "rms_displacement_along_one_axis_at_0_K_Å": {"Ag": 0.048, "Ge": 0.043, "As": 0.043}, "rms_displacement_by_axis_at_298_K_Å": {"Ag": {"a": 0.129, "b": 0.135, "c": 0.139}, "Ge": {"a": 0.099, "b": 0.098, "c": 0.099}, "As": {"a": 0.101, "b": 0.101, "c": 0.106}}}, "structure": {"cell": {"a": 7.02, "b": 12.305, "c": 6.979, "beta": 107.91}, "sites": [["Ag", "4a", 0, 0.0816, 0], ["Ge", "4a", 0.0047, 0.2552, 0.5014], ["Ge", "4a", 0.4807, 0.0839, 0.4984], ["As", "4a", 0.1179, 0.422, 0.3728], ["As", "4a", 0.1223, 0.0931, 0.3806], ["As", "4a", 0.1274, 0.2554, 0.8802]], "relaxed_in": "r²SCAN", "starting_structure": "a calculated one from the Alexandria database"}, "ground_state": {"method": "r²SCAN", "program": "dft", "energy_above_hull_meV_per_atom": 73, "magnetic_order": "none"}, "notes_on_the_results": {"notes": ["For the interpolation, each force constant is shared among its pair's periodic images, with weights that fall as the seventh power of their distance, and the shares are then adjusted to meet Born and Huang's conditions of rotational invariance and zero stress. That leaves the modes at the superlattice's own wavevectors as they were calculated.", "The zone's boundary is listed only where a wave doubles the cell. The softest mode there has 41% of its kinetic energy on As, 36% on Ag and 23% on Ge. Ag moves furthest.", "The spectrum has no gap wider than 6 cm⁻¹.", "It's calculated as a metal, without LO–TO splitting, so if the real crystal has a gap, the top of each band of modes may be too low.", "The dispersion's lines are in the reciprocal axes of the conventional cell, and run from Γ up to the wave that doubles the primitive cell. A point with * is interpolated, which is least sure for the lowest branches, and can make a real mode imaginary, or an imaginary one real."]}, "run_times": {"this_property": ["r²SCAN single point, 163 runs: from 15 s (12 atoms, 240 k-points) to 3.3 min (24 atoms, 120 k-points) on 16 vCPUs, summing to 4.2 h.", "phonopy, phonon spectrum and thermal properties from given force constants (12 atoms): 2 s on 4 vCPUs (AMD EPYC).", "phonopy, phonon spectrum and thermal properties from given force constants (12 atoms): 3 s on 1 vCPU (Intel Xeon).", "phonopy, phonon density of states from given force constants (12 atoms): 1 s on 1 vCPU (Intel Xeon).", "phonopy, phonon dispersion from given force constants (12 atoms): 1 s on 1 vCPU (Intel Xeon).", "Together these used 67 vCPU-hours."]}}